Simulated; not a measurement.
{"formula": "ScNiP", "space_group": "P2_1/m", "property": "orbital make-up of the electronic states", "method": {"name": "r²SCAN, with Löwdin's projections of the states", "program": "our DFT code", "known_error": "In our tests on 61 crystals, our DFT code and VASP agreed within 0.05 eV on a centre and 1 point on a share nine times in ten, but another choice of orbitals often changes a share by 10 to 60% of itself, and typically moves a centre by 0.1 eV, or by 0.3 for an early metal's d and 0.7 for a metal's p."}, "notes": ["Our DFT code projects the states on free atoms' orbitals, made orthogonal by Löwdin's method, and our own script averages over energy, so counts and shares are approximate.", "A shell's centre is the mean energy of the middle 80% of its filled states, over all its element's atoms, and its marks are the means around their 10% and 90% points. Its count includes its share of the bonds, so a formally empty shell has one too.", "Energies are from the Fermi level, and states are counted down to −12 eV, or −17 for Sc 3d and P 3p. A shell may have gaps between its marks, so its centre is a mean and needn't be a level. Weight in a distant band can pull a mark far out, and the centre too.", "Densities of states are of both spins, and are converged to about 5%, except beside narrow peaks and in dips. Those at the Fermi level are averaged over about 0.1 eV, so beside a steep edge they take in its tail.", "The rest of the states lies in shells that aren't named, such as most elements' outer s, or in no orbital, as between the atoms. Most metals' empty p shells aren't projected on, so their neighbours' counts and shares take in part of that weight.", "The d shell of Sc is wide enough to take in part of the neighbours' states, so its weight in the filled states and at the Fermi level can be too high."], "caution": "The crystal's structure or ground state is in some doubt; see the notes after the results.", "structure": {"cell": {"a": 6.235, "b": 3.739, "c": 10.663, "beta": 89.98}, "sites": [["Sc", "2e", 0.0187, 0.25, 0.1236], ["Sc", "2e", 0.1588, 0.25, 0.4226], ["Sc", "2e", 0.519, 0.25, 0.2051], ["Ni", "2e", 0.1444, 0.25, 0.7062], ["Ni", "2e", 0.5061, 0.25, 0.5888], ["Ni", "2e", 0.6435, 0.25, 0.9591], ["P", "2e", 0.2682, 0.25, 0.9232], ["P", "2e", 0.7331, 0.25, 0.4112], ["P", "2e", 0.7711, 0.25, 0.7491]], "relaxed_in": "r²SCAN", "starting_structure": "a calculated one from the Alexandria database"}, "values": {"filled_shells": {"Sc 3d": {"electrons_per_atom": 2.0, "centre_eV": -3.04, "lower_mark_eV": null, "upper_mark_eV": -0.8}, "Ni 3d": {"electrons_per_atom": 8.9, "centre_eV": -2.4, "lower_mark_eV": -4.4, "upper_mark_eV": -1.2}, "P 3p": {"electrons_per_atom": 4.0, "centre_eV": -4.72, "lower_mark_eV": -6.6, "upper_mark_eV": -1.9}}, "states_at_the_fermi_level_per_eV_per_atom": 0.18, "mean_states_per_eV_per_atom_in_ranges_from_the_fermi_level": {"−1.5 to 0 eV": 0.56, "−0.3 to 0 eV": 0.19, "0 to 0.3 eV": 0.18, "0 to 1.5 eV": 0.53}, "shares_at_the_fermi_level_percent": {"Sc 3d": 43, "Ni 3d": 37, "P 3p": 13, "the rest": 7}, "states_at_the_fermi_level_per_eV_per_atom_of_its_element": {"Sc 3d": 0.23, "Ni 3d": 0.2, "P 3p": 0.071}}, "ground_state": {"method": "r²SCAN", "program": "our DFT code", "energy_above_hull_meV_per_atom": 10, "magnetic_order": "none"}, "notes_on_the_results": {"notes": ["Part of Sc 3d lies far down, among the s bands, which pull its lower mark down to −8.2 eV, so that isn't given as a value.", "Within 1.5 eV of the Fermi level the density of states, per eV and atom and averaged over about 0.1 eV, is highest (1.06) at −1.05 eV. Within 1.5 eV of the Fermi level it is lowest (0.15) at +0.10 eV.", "The remaining notes are on the crystal's structure and ground state.", "The crystal lies 10 meV per atom above another structure of this formula, one from the Materials Project in space group Pnma."]}, "run_times": {"this_property": ["Our DFT code, r²SCAN single point with density of states (18 atoms, 240 k-points, 1,386-point k-mesh for the density of states): 3.0 min on 16 vCPUs (Intel Xeon)."]}}